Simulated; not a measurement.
{"film": "amorphous In–Ga–Zn oxide (In:Ga:Zn = 4:2:3)", "defect": "an oxygen vacancy", "series": "Oxygen vacancies in amorphous In–Ga–Zn oxide (In:Ga:Zn = 4:2:3), from site to site", "method": "Plane-wave PAW DFT in our DFT code, at the one k-point (¼, ¼, ¼) and at the film's own fixed lattice. r²SCAN found the structures, with the middle of a smooth cutoff at 330 eV in the searches and then at 540 eV. HSE06, DD-PBE0 and HISS are single points at those structures, at 510 eV. DD-PBE0 has 1/ε∞ = 0.267 of exact exchange, by the film's calculated ε∞, and HISS is a double range-separated hybrid. An even number of electrons was relaxed without spin, and then tested for a lower magnetic state in r²SCAN, but in the hybrids only at saddles with a narrow gap. \"HSE06, relaxed\" is no single point, but has each structure converged again in HSE06. At each charge DFT relaxed starting structures about the site, and for a full shell that stayed there a learned potential proposed more. The lowest form at the site was taken, which needn't be the lowest in the cell. Where hops were searched, it then settled, step by step, into any lower minimum that it reaches with its electrons kept, either over less than 0.2 eV or, if that minimum is no hop away, by a way no higher than its lowest hop. Values are for the settled form unless they say otherwise. A vacancy lies at that O site of the perfect film which is left over when all O are matched to those by the least movement, so it can move while trapped electrons stay on some of the same metals. An ionised one often settles at another site, and its main level then includes that move. Annealing, which wasn't done, would let an ionised one find lower sites and the glass close up further about it, and so raise its levels. A formation energy has the Fermi level at the conduction edge, counts O from ½O₂ and H from ½H₂ at rest, and has Kumagai and Oba's correction for a charge's images. A level (q/q′) is the Fermi level at which those charges tie. Levels are counted from the same method's conduction edge in the perfect cell, with its atoms at rest, so a negative one is in the gap and a positive one in the band. That edge is at Γ, from a 2×2×2 mesh. Electrons that spread over more than a quarter of the atoms are the band's, and give no value. Atoms' shares and charges, lengths and harmonic wavenumbers are r²SCAN's. A free energy adds the ideal gas and three modes for each atom that comes or goes, and no other change in the film's vibrations or edges. To see whether the glass itself had relaxed, each full shell's form was undone, with any missing O put back in the best of up to 25 holes. A form one hop away wasn't, and may include such a gain. It's the end of one of the lowest few hops, and others may end lower. In, Ga and Zn count as bonded to O within 2.65, 2.35 and 2.5 Å, and to H within 2.45, 2.2 and 2.25. A bond to O is broken or made if it passes that by 0.15 Å on both sides. Coordinates are in Å from the O, the vacant site, the H or the middle of two H.", "film's_making": "The film is modelled by 6 cubic, periodic and stoichiometric cells of 168 atoms, with no surface and no hydrogen of their own. A learned potential cooled each from a melt, at 10 K/ps from 1,900 to 700 K, at no pressure. 2 more of this film's cells were dropped for beginning to crystallise. r²SCAN relaxed the cells to zero pressure, though a cube keeps a shear stress of about 1 GPa, and aged them: it put a vacancy (neutral, and +2) or a proton at each O, or a hydride beside each metal atom, relaxed, undid that and relaxed again, and kept any form that was over 0.04 eV lower with no O–O or metal–metal bond. A wider search can still find lower ones. A sputtered or ALD film isn't made so, and its structure may differ.", "known_errors": "At 34 sites r²SCAN's search was repeated with twice the effort and another seed. Of their 60 forms, 49 kept their energy within 0.05 eV. Seven came out lower, by up to 0.4 eV (about 30% of r²SCAN's gap), and four higher, by up to 0.75. Forms in five compositions were relaxed again in cells eight times as large, in r²SCAN at the lower cutoff and with no new search. Some bare vacancies then gave their electrons to the band, and fell by 0.4 to 1.5 eV (30% of r²SCAN's gap or more), so the small cell can hold forms that a film wouldn't. They were all three neutral ones whose filled level lay within 0.3 eV of the conduction edge, three of 13 from there to 0.7, and seven of nine at +1 within 0.6, but none of 13 deeper forms. With electrons kept at the defect, 39 levels moved by 0.05 eV (root mean square; 4% of that gap), and 81 formation energies by 0.06, but 20 others, in which more than five atoms move over 0.5 Å, by 0.18 (15%). At the same structures, 16 r²SCAN levels differed in VASP by 0.04 eV, and 40 formation energies by 0.07 (root mean squares; 3 and 5% of the gap). From each method's conduction edge, 29 levels lay on average 0.57 eV higher in r²SCAN than in the RPA with G₀W₀'s edge, and 0.40 higher in HSE06 (19 and 14% of G₀W₀'s gap). DD-PBE0's and HISS's differed from the RPA's by 2 and 5% of it (root mean squares), though their gaps are 17% wider. Where the ionised vacancy barely stays at its site, how far it settles depends on the search. ", "lab_check": "We found no measured thermodynamic level or formation energy of this defect in an amorphous film, so those and their trends with composition are unchecked. In crystalline ZnO, each method makes the vacancy deep, with no stable +1 charge, as is observed. Its filled level's depth there was 32% (1.0 eV) less than its absorption peak's energy in HSE06, which misses our bar of 0.8 eV, and 9 to 11% less in DD-PBE0 and HISS. With no bar set, 53 neutral vacancies' filled levels in amorphous InGaZnO₄ were compared with the mean optical depths of states in two sorts of transistor, which were put down to vacancies only by comparison with DFT. On average HSE06's were 17 and 31% too shallow, DD-PBE0's 36 and 13% too deep, and HISS's within 15%. HSE06's gap of amorphous InGaZnO₄ is 21% under measured ones, and DD-PBE0's and HISS's are 8 to 9% over.", "cell": {"atoms": "In32 Ga16 Zn24 O96", "side_Å": 13.03, "film's_density_g/cm³": 6.04}, "site": "cell 6, site 86 (InGaZn), an O that was chosen at random, apart from its cell's others", "that_O_in_the_perfect_film": {"its_metals_(and_how_many_O_each_has)": "Ga at 1.83 Å (4 O), Zn at 2.03 Å (5 O), In at 2.18 Å (6 O)", "Bader_charge_e": -1.29, "electron's_potential_energy_over_the_mean_at_O_eV": 0.31, "atoms_within_3.5_Å_xyz": "O 0.00 0.00 0.00; Ga -1.11 -1.35 -0.53; Zn -0.69 1.45 -1.24; In 0.59 0.23 2.08; Zn 1.77 2.28 0.30; O -1.49 -0.24 2.56; O -2.81 -1.01 0.29; O -2.24 2.10 0.27; O 2.62 0.77 1.50; O -1.04 -2.93 0.46; O 0.59 2.49 1.88; O -1.46 -1.68 -2.29; O 1.69 -1.75 2.07; O 0.42 1.06 -2.99; O 0.49 3.06 -1.01; O 3.00 -1.38 -0.66; O -2.33 1.24 -2.20"}, "cell's_gap_eV": {"r²SCAN": 1.01, "HSE06": 2.14, "DD-PBE0": 3.0, "HISS": 3.04, "HSE06, relaxed": 2.21}, "calculated_static_permittivity_in_the_correction": 13.1, "charges": [{"charge": "+2", "starting_structures": "30, of which 3 went to another place or bonding", "has_settled_at_another_O_site": {"its_metals_(and_how_many_O_each_has)": "Ga at 1.87 Å (4 O), Zn at 2.07 Å (5 O), In at 2.12 Å (6 O), In at 2.30 Å (6 O)", "Bader_charge_e": -1.31, "electron's_potential_energy_over_the_mean_at_O_eV": -0.24}, "from_the_chosen_site_Å": 3.14, "film's_change": {"furthest_move": "O by 3.33 Å", "move_over_0.5_Å": "5 O, 1 Zn and 1 Ga", "bonds_broken": "3 In–O, 1 Ga–O and 2 Zn–O", "bonds_made": "2 In–O, 2 Ga–O and 3 Zn–O"}, "atoms_within_3.5_Å_xyz": "In 1.81 -0.64 0.96; O -1.46 1.65 0.02; Zn -0.96 0.93 1.89; O 0.51 -2.23 0.55; Ga -0.18 2.18 -1.28; O 0.49 -0.17 2.59; In -1.03 -2.32 -0.82; O -0.30 1.12 -2.72; O 0.08 -1.81 -2.45; O -2.77 -1.04 -0.78; O 2.84 -1.07 -0.87; O 1.14 3.11 -0.43; O 2.72 1.25 1.64; In -3.13 0.99 -1.06; O -2.59 0.06 2.32", "formation_energy_eV": {"r²SCAN": 3.06, "HSE06": 3.24, "DD-PBE0": 4.0, "HISS": 4.23, "HSE06, relaxed": 3.37}, "of_which_the_images'_correction_in_r²SCAN_eV": 0.41, "a_lower_form_one_hop_away": {"hop": "the vacancy moves", "barrier_in_r²SCAN_eV": 0.87, "formation_energy_eV": {"r²SCAN": 1.96, "HSE06": 2.17, "DD-PBE0": 2.93, "HISS": 3.16, "HSE06, relaxed": 2.3}}, "formation_energy_at_the_chosen_site,_before_it_settles_eV": {"r²SCAN": 3.62, "HSE06": 3.85, "DD-PBE0": 4.63, "HISS": 4.97}}, {"charge": "+1", "starting_structures": "5, of which 2 gave electrons to the conduction band", "trapped_electrons": {"of_the_highest_filled_level": "Ga with 3 O has 35% (and gains 0.51 e)"}, "film's_change": {"furthest_move": "O by 0.77 Å", "move_over_0.5_Å": "3 O and 1 Zn", "bonds_broken": "1 In–O, 1 Ga–O and 1 Zn–O", "bonds_made": "1 In–O and 1 Zn–O"}, "trapped_electrons'_Kohn–Sham_level_eV": {"r²SCAN": -0.29, "HSE06": -0.75, "DD-PBE0": -1.51, "HISS": -1.25, "HSE06, relaxed": -0.85}, "formation_energy_eV": {"r²SCAN": 3.88, "HSE06": 3.92, "DD-PBE0": 4.31, "HISS": 4.51, "HSE06, relaxed": 4.0}, "of_which_the_images'_correction_in_r²SCAN_eV": 0.07}, {"charge": "0", "starting_structures": "34, of which 5 gave electrons to the conduction band", "trapped_electrons": {"of_the_highest_filled_level": "Ga with 3 O has 30% (and gains 0.88 e), Zn with 4 O has 13% (and gains 0.22 e)", "closest_of_those_metals": "Ga–Zn at 2.60 Å, against 2.92 in the perfect film"}, "film's_change": {"furthest_move": "Zn by 0.54 Å", "move_over_0.5_Å": "1 Zn", "bonds_broken": "1 Zn–O", "bonds_made": "1 Zn–O"}, "atoms_within_3.5_Å_xyz": "Ga -1.04 -1.21 -0.56; Zn -0.72 1.29 -1.23; In 0.75 0.30 2.31; O -1.34 -0.13 2.52; O -2.14 2.05 0.19; Zn 1.79 2.35 0.33; O -2.81 -1.06 0.45; O -0.97 -2.88 0.42; O 1.72 -1.67 2.03; O 0.45 2.98 -0.98; O 0.37 1.06 -2.97; O 2.69 0.81 1.52; O 0.62 2.49 1.90; O 2.98 -1.35 -0.66; O -1.88 -1.86 -2.13; Zn -1.89 -2.07 2.07; O -2.36 1.19 -2.28", "trapped_electrons'_Kohn–Sham_level_eV": {"r²SCAN": -0.4, "HSE06": -0.93, "DD-PBE0": -1.7, "HISS": -1.4, "HSE06, relaxed": -1.04}, "formation_energy_eV": {"r²SCAN": 3.98, "HSE06": 3.88, "DD-PBE0": 3.93, "HISS": 4.36, "HSE06, relaxed": 3.86}, "a_lower_form_one_hop_away": {"hop": "the vacancy moves", "barrier_in_r²SCAN_eV": 1.63, "formation_energy_eV": {"r²SCAN": 3.17, "HSE06": 3.06, "DD-PBE0": 3.1, "HISS": 3.47, "HSE06, relaxed": 3.08}}}], "level_(+2/0)_from_the_conduction_edge_eV": {"r²SCAN": 0.46, "HSE06": 0.32, "DD-PBE0": -0.04, "HISS": 0.06, "HSE06, relaxed": 0.25}, "that_level_with_the_lower_forms_one_hop_away_eV": {"r²SCAN": 0.6, "HSE06": 0.44, "DD-PBE0": 0.08, "HISS": 0.16, "HSE06, relaxed": 0.39}, "stable_charge_at_the_conduction_edge,_before_any_hop": {"r²SCAN": "+2", "HSE06": "+2", "DD-PBE0": "0", "HISS": "+2", "HSE06, relaxed": "+2"}, "those_methods_agree_on_it": false, "levels_with_every_charge_at_the_chosen_site_eV": {"(+2/0)": {"r²SCAN": 0.18, "HSE06": 0.01, "DD-PBE0": -0.35, "HISS": -0.3}, "(+2/+1)": {"r²SCAN": 0.26, "HSE06": 0.07, "DD-PBE0": -0.31, "HISS": -0.45}, "(+1/0)": {"r²SCAN": 0.09, "HSE06": -0.04, "DD-PBE0": -0.38, "HISS": -0.16, "HSE06, relaxed": -0.14}}, "correlation_energy_U_there,_the_second_electron's_level_less_the_first's_eV": {"r²SCAN": -0.16, "HSE06": -0.11, "DD-PBE0": -0.07, "HISS": 0.3}, "notes": ["At charge +1, in r²SCAN, the highest filled level lies over the conduction edge or within 0.6 eV of it, so in a larger cell the band may take its electrons.", "In DD-PBE0, the other charge is the stable one after that hop."], "note_on_the_runs": "A run of rough relaxations has up to four, with the time of all and the steps of the longest.", "run_times": ["rough r²SCAN relaxations of a search, in our DFT code, 36 runs (167 to 168 atoms): 51 to 673 s each on 8 vCPUs (AMD EPYC, Intel Xeon).", "relaxations with a learned potential, and not DFT, 2 runs (167 atoms): 6 to 10 s each on one shared H100.", "r²SCAN relaxation and single point, in our DFT code, 6 runs (167 to 168 atoms): 199 to 614 s each on 8 vCPUs (AMD EPYC, AMD EPYC 9755, Intel Xeon).", "single points in HSE06, DD-PBE0, HISS, with the search for lower states, in our DFT code, 2 runs (167 atoms): 43 to 102 s each on one H100.", "HSE06 relaxation and single point, in our DFT code, 5 runs (167 to 168 atoms): 23 to 51 s each on one H100.", "rough r²SCAN relaxations of a search, in our DFT code, 9 runs (167 to 168 atoms): 318 to 2,707 s each on 4 vCPUs (AMD EPYC, Intel Xeon).", "single points in HSE06, DD-PBE0, HISS, with the search for lower states, in our DFT code, 3 runs (167 to 168 atoms): 38 to 56 s each on one H200.", "the molecule O₂ in each method, in our DFT code (2 atoms): 291 s on 8 vCPUs (AMD EPYC).", "r²SCAN force constants by finite differences, in our DFT code (168 atoms): 210 s on 8 vCPUs (AMD EPYC).", "single points in r²SCAN, HSE06, DD-PBE0, HISS, with the search for lower states, in our DFT code (168 atoms): 136 s on one H200.", "single points in HSE06, with the search for lower states, in our DFT code (168 atoms): 36 s on one H200."]}